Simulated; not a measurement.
{"formula": "Rb3Cd2Cl7", "space_group": "I4/mmm", "property": "orbital make-up of the electronic states", "method": {"name": "r²SCAN+rVV10, with Löwdin's projections of the states", "program": "our DFT code", "known_error": "In our tests on 61 crystals, our DFT code and VASP agreed within 0.05 eV on a centre and 1 point on a share nine times in ten, but another choice of orbitals often changes a share by 10 to 60% of itself, and typically moves a centre by 0.1 eV, or by 0.3 for an early metal's d and 0.7 for a metal's p."}, "notes": ["Our DFT code projects the states on free atoms' orbitals, made orthogonal by Löwdin's method, and our own script averages over energy, so counts and shares are approximate.", "A shell's centre is the mean energy of the middle 80% of its filled states, over all its element's atoms, and its marks are the means around their 10% and 90% points. Its count includes its share of the bonds, so a formally empty shell has one too.", "In our tests against measurement (in arXiv:1505.05245 and arXiv:2007.11150), r²SCAN put the d states of Zn and Cd 1.6 to 3.2 eV too high.", "Energies are from the valence-band top, and states are counted down to −17 eV. A shell may have gaps between its marks, so its centre is a mean and needn't be a level. Weight in a distant band can pull a mark far out, and the centre too.", "The shares of the highest filled and the lowest empty state are means over any states that are degenerate with them. Those within 0.3 eV can differ, since a flatter band nearby can outweigh that state.", "These states are calculated without spin–orbit coupling, which would split Rb 4p.", "The remaining notes are on the crystal's structure and ground state.", "The gap of a halide in r²SCAN+rVV10 is typically 25 to 35% too narrow, by our tests."], "caution": "Some of these results are doubtful; see the notes after them.", "values": {"filled_shells": {"Rb 4p": {"electrons_per_atom": 6.0, "centre_eV": -8.75, "lower_mark_eV": -8.8, "upper_mark_eV": -8.7}, "Cd 4d": {"electrons_per_atom": 10.0, "centre_eV": -6.61, "lower_mark_eV": -7.0, "upper_mark_eV": -5.9}, "Cl 3p": {"electrons_per_atom": 5.7, "centre_eV": -1.21, "lower_mark_eV": -3.0, "upper_mark_eV": -0.4}}, "shares_within_0.3_eV_of_the_valence_band_top_percent": {"Cl 3p": 94, "Cd 4d": 5, "the rest": 1}, "shares_within_0.3_eV_of_the_conduction_band_bottom_percent": {"Cl 3p": 12, "the rest": 88}, "shares_of_the_highest_filled_state_percent": {"Cl 3p": 89, "Cd 4d": 10, "the rest": 1}, "shares_of_the_lowest_empty_state_percent": {"Cl 3p": 9, "the rest": 91}}, "structure": {"cell": {"a": 5.178, "c": 26.273}, "sites": [["Rb", "2a", 0, 0, 0], ["Rb", "4e", 0, 0, 0.18], ["Cd", "4e", 0, 0, 0.3999], ["Cl", "2b", 0, 0, 0.5], ["Cl", "4e", 0, 0, 0.3024], ["Cl", "8g", 0, 0.5, 0.095]], "relaxed_in": "r²SCAN+rVV10", "starting_structure": "a calculated one from the Materials Cloud three-dimensional crystals database, as copied in the data set Massive Atomic Diversity"}, "ground_state": {"method": "r²SCAN+rVV10", "program": "our DFT code", "energy_above_hull_meV_per_atom": 15, "magnetic_order": "none"}, "notes_on_the_results": {"notes": ["The highest energy at which Rb 4p holds most of the states is −8.67 eV, and the next band begins 1.45 eV above that.", "The rest of the states lies in shells that aren't named, such as most elements' outer s, or in no orbital, as between the atoms. At the conduction-band bottom it is so large that the named shells are a poor description. Most metals' empty p shells aren't projected on, so their neighbours' counts and shares take in part of that weight."]}, "run_times": {"this_property": ["Our DFT code, r²SCAN+rVV10 single point with density of states (12 atoms, 5×5×5 k-mesh, 11×11×11 k-mesh for the density of states): 27 s on 16 vCPUs (AMD EPYC)."]}}